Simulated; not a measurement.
{"formula": "ScPt5Si", "space_group": "P4/mmm", "property": "electron–phonon coupling and superconductivity", "method": {"name": "Harmonic phonons and their coupling to the electrons by linear response in PBEsol, with spin–orbit coupling, and then the isotropic Eliashberg equations, with an assumed μ* of 0.13, the conventional value (arXiv:cond-mat/9604124), which we take at the phonons' root mean square energy", "program": "dft", "known_error": "In our tests on 11 heavy superconductors it gave 0.4 to 3.4 times the measured transition temperatures, and typically 0.8 times."}, "notes": ["The mesh of phonons stands for a supercell 12 Å wide. The electrons' smearing of 0.4 eV, with which the phonons were calculated, can hide a weak charge-density wave. For the sums over the Fermi surface, the phonons and their coupling were interpolated onto a much denser mesh.", "A transition temperature of zero means that none was found down to 0.1 K.", "It's in PBEsol since we don't run r²SCAN's linear response with spin–orbit coupling."], "caution": "Some of these results are doubtful; see the notes after them.", "values": {"electron_phonon_coupling_lambda": 0.19, "lambda_by_the_element_that_moves": {"Sc": 0.01, "Pt": 0.17, "Si": 0.02}, "three_lowest_branches_share_of_lambda_percent": 29, "most_strongly_coupled_share_of_the_zone_that_gives_half_of_lambda_percent": 39, "superconducting_temperature_K": 0.0, "superconducting_temperature_at_other_mu_star_K": {"0.10": 0, "0.16": 0}, "superconducting_temperature_anisotropic_K": 0.0, "sommerfeld_coefficient_with_phonon_enhancement_mJ_per_K2_per_mol_of_formula_units": 8.3, "states_of_both_spins_at_fermi_level_per_eV_per_atom": 0.42, "plasma_energy_eV": 4.0, "root_mean_square_fermi_speed_1e6_m_per_s": 0.47, "coupling_weighted_logarithmic_mean_phonon_energy_meV": 14, "coupling_weighted_root_mean_square_phonon_energy_meV": 19, "lambda_times_mean_square_phonon_energy_meV2": 68, "phonon_energy_below_which_half_of_lambda_lies_meV": 13, "highest_phonon_energy_meV": 47}, "structure": {"cell": {"a": 3.948, "c": 7.026}, "sites": [["Sc", "1a", 0, 0, 0], ["Pt", "1c", 0.5, 0.5, 0], ["Pt", "4i", 0, 0.5, 0.2919], ["Si", "1d", 0.5, 0.5, 0.5]], "relaxed_in": "r²SCAN", "starting_structure": "a calculated one from the Alexandria database"}, "ground_state": {"method": "r²SCAN", "program": "dft", "energy_above_hull_meV_per_atom": 0, "magnetic_order": "none"}, "notes_on_the_results": {"notes": ["The values aren't for the structure given, but for the one to which it relaxes again in PBEsol without spin–orbit coupling, where its volume is 1.5% smaller.", "The density of states is averaged over much less than 0.1 eV, and a mean over that range differs from it.", "With an eighth of the points on the mesh for the Fermi surface, λ comes out within 1%. The full mesh's density of states is within 3% of the converged one. The phonons' own mesh wasn't refined. At q = (0.5, 0, 0), q = (0.5, 0, 0.5), q = (0.5, 0.5, 0) and q = (0.5, 0.5, 0.5) in the reciprocal axes of the cell that is given, where a distortion would double the primitive cell, the phonons are merely interpolated, so an instability there could be missed."]}, "run_times": {"this_property": ["PBEsol single point, 2 runs (7 atoms): 5 s (96 k-points) and 12 s (810 k-points) on 4 vCPUs (Intel Xeon).", "PBEsol relaxation (7 atoms, 384 k-points, 5 steps): 14 s on 4 vCPUs (Intel Xeon).", "PBEsol+SOC DFPT electron–phonon coupling with its ground state, Boltzmann resistivity and Eliashberg equations (7 atoms, 486 k-points, 18-point q-mesh, 9,216-point fine k- and q-mesh): 24 min on 60 vCPUs (Intel Xeon).", "Together these used 24 vCPU-hours."]}}